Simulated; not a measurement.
{"formula": "Nb2MoO8", "space_group": "P1", "property": "point defect", "of": {"defect": "Mo vacancy"}, "method": {"name": "HSE06 supercell at one k-point, with the atoms held where r²SCAN left them after a search in PBEsol, and corrected for its size", "program": "VASP 6.6.1, with our DFT code for the band gap and the permittivities, and pydefect 0.10.1 for the correction"}, "notes": ["Charges from +2 to −6 were calculated, in a supercell of 88 atoms whose images lie 11.1 Å apart. There, at one mean-value k-point, away from Γ, VASP relaxed 78 defect structures with PBEsol, and then, with r²SCAN, the best at each charge that the defect held. A relaxation stops, often at its first step in the second functional, once it is predicted to gain under 4 meV more in the first or 8 meV in the second, and that gain is counted. One that runs out of steps may have up to 50 meV left. The size correction (after Kumagai and Oba) uses a static permittivity of 11 to 36 by axis.", "Each charge's spin was chosen at a k-point that splits degenerate levels, and in PBEsol unless another came close there, so a higher one may be the true one. Only the nearest neighbours are listed, so longer bonds may be left out.", "The remaining notes are on the crystal's structure and ground state.", "The gap in r²SCAN is typically 20 to 30% too narrow, by our tests."], "caution": "Some of these results are doubtful; see the notes after them.", "structure": {"cell": {"a": 3.855, "b": 3.982, "c": 10.274, "alpha": 89.59, "beta": 79.19, "gamma": 89.85}, "sites": [["Nb", "1a", 0, 0, 0], ["Nb", "1a", 0.3686, 0.1323, 0.2625], ["Mo", "1a", 0.2764, 0.1532, 0.6317], ["O", "1a", 0.1059, 0.0658, 0.8135], ["O", "1a", 0.238, 0.5828, 0.6315], ["O", "1a", 0.2877, 0.0742, 0.4492], ["O", "1a", 0.3681, 0.5784, 0.2603], ["O", "1a", 0.4761, 0.0607, 0.0486], ["O", "1a", 0.7226, 0.0939, 0.6315], ["O", "1a", 0.8936, 0.072, 0.2135], ["O", "1a", 0.9983, 0.5542, 0.0014]], "relaxed_in": "r²SCAN", "starting_structure": "a calculated one from the Alexandria database"}, "values": {"host_band_gap_eV": 3.29, "stable_charges": null, "transition_levels": [{"charges": "+2/+1", "above_valence_band_eV": 0.1, "below_conduction_band_eV": 3.2}, {"charges": "+1/-1", "above_valence_band_eV": null, "below_conduction_band_eV": null}, {"charges": "-1/-2", "above_valence_band_eV": 1.65, "below_conduction_band_eV": 1.65}, {"charges": "-2/-6", "above_valence_band_eV": 2.69, "below_conduction_band_eV": 0.61}]}, "ground_state": {"method": "r²SCAN", "program": "our DFT code", "energy_above_hull_meV_per_atom": 14, "magnetic_order": "none"}, "notes_on_the_results": {"notes": ["VASP then ran HSE06 on nine of the defect's structures and on the perfect cell, with the atoms held. Those are the states that were stable in r²SCAN or might become so, and the hybrid hasn't tested any other charge. The valence-band top is the perfect cell's highest level, moved by r²SCAN's step from its k-point to the true top, and the gap of 3.3 eV is HSE06's by our DFT code.", "The study in r²SCAN has these doubts. The closed shell at a charge of 0 came out unstable beside a stable open one, from whose structure it wasn't started. So a lower form or spin of it may have been missed, and its energy and levels aren't settled. That charge may be the lowest in mid-gap, so the energy there isn't settled. With the Fermi level at the conduction-band bottom, Nb on Mo's site and a distant vacancy of Nb together cost 1.2 eV less, so there this vacancy may turn into such a pair. The hybrid ran only on its structures, so a level beside a charge of 0 isn't settled here either.", "As the Fermi level rises through the gap, the defect's charge seems to go from +2 to +1, then −1, then −2, then −6. (+2/+1) lies 0.10 eV above the valence-band top and 3.20 eV below the conduction-band bottom. (+1/−1) isn't settled, and came out 1.59 eV above the valence-band top and 1.70 eV below the conduction-band bottom. It takes more than one electron at once (negative U), and there the charge 0 lies 0.63 eV higher. (−1/−2) lies 1.65 eV above the valence-band top and 1.65 eV below the conduction-band bottom. (−2/−6) lies 2.69 eV above the valence-band top and 0.61 eV below the conduction-band bottom. It takes more than one electron at once (negative U), and there the charge −3 lies 0.74 eV higher, −4 lies 1.49 eV higher and −5 lies 0.79 eV higher.", "Counting from the valence-band top, the study from r²SCAN's energies, in the same gap, has (+2/+1) at 0.38 eV; (+1/−1) at 1.72 eV; (−1/−2) at 1.74 eV; (−2/−6) at 2.60 eV. Not all of that study's levels are settled.", "At a charge of −6, its 4 nearest O (at first 1.72 to 1.90 Å away) move by up to 0.2 Å outwards. At a charge of −2, with two unpaired electrons and 97% of the atoms' spin on two O, its 4 nearest O (at first 1.72 to 1.90 Å away) move by up to 0.1 Å outwards and 0.4 Å inwards, and two O have formed a bond of 1.22 Å. At a charge of −1, with one unpaired electron and 87% of the atoms' spin on two O, one O atom nearby moves 2.1 Å, into the empty site, and then has 2 O at 1.30 to 1.41 Å. At a charge of +1, with one unpaired electron and 60% of the atoms' spin on one O, one O atom nearby moves 2.0 Å, into the empty site, and then has 1 O at 1.30 Å, while one other O atom moves 1.7 Å, and 4 atoms have between them formed 2 O–O bonds of 1.23 to 1.30 Å. At a charge of +2, one O atom nearby moves 1.7 Å, into the empty site, and then has 1 O at 1.24 Å, while 2 other O atoms move 0.8 to 1.3 Å, and 4 atoms have between them formed 2 O–O bonds of 1.24 Å.", "At a charge of −6, HSE06 leaves a force of 2.0 eV/Å, net of any in the perfect cell, on an atom, so that state might gain up to some tenths of an eV by relaxing.", "At a charge of −2 at least one starting structure didn't settle, or rearranged the whole cell, and is left out. At a charge of −4 or above, the vacancy's holes can bond the anions around it in many ways. So further starting structures brought those anions together, or moved one towards the empty site. The most promising new structures, if any, were also relaxed in r²SCAN, and count where it finds them clearly lower. A still lower one isn't ruled out. That near the valence-band top, and at so high a charge, (+2/+1) may not lie in the gap at all, given the error of the correction for the cell's size. At a charge of −6 the correction for the cell's size is 3.5 eV. It takes the charge as a point, and hasn't been tested here at so high a charge, so what rests on that state is less sure than usual.", "In the study in r²SCAN, the last hole at a charge of +2 is bound hardly more deeply, if at all, than one that traps itself in the perfect crystal, which gains 0.41 eV with its self-interaction avoided. So it may belong or pass to the host, and that charge may not be stable. In such a compound of Mo and Nb, HSE06's gap may be too wide as well as too narrow, and the levels' depths err with it."], "on_the_method": {"known_error": "This sort of defect wasn't checked systematically, but donors' levels deeper than 0.1 eV were 0.3 eV from measured ones on average, and anion vacancies' 0.5 eV."}}, "run_times": {"this_property": ["Our DFT code, r²SCAN single point (11 atoms, 60 k-points): 9 s on 4 vCPUs (AMD EPYC).", "Our DFT code, HSE06 single point with band energies (11 atoms, 60 k-points, bands at 4 k-points): 82 s on 16 vCPUs (AMD EPYC).", "Our DFT code, r²SCAN single point with band energies (11 atoms, 128 k-points, bands at 4 k-points): 18 s on 4 vCPUs (AMD EPYC).", "Our DFT code, r²SCAN DFPT Γ-point phonons, permittivity and Born charges with their ground state (11 atoms, 112 k-points, further k-points of its own for the field's response): 43 s on 16 vCPUs (AMD EPYC).", "pydefect, finite-size charge corrections, 87 runs: 2 to 5 s each on 4 vCPUs, summing to 4.1 min.", "Its runs, timed or not, include those on the perfect crystal, and the semilocal search for the defect's structures."]}}